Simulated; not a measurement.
{"subject": "Diffusion of one In adatom on Rh(100)", "series": ["Adatoms on Rh(100), in which the adatom changes", "In adatoms on metals' fcc (100) faces, in which the substrate's metal changes"], "substrate": "The cell has Rh₈₀ and one adatom, in 10.71 × 10.71 Å at 90°, and is 23.1 Å high. It was cut from the fcc crystal (a = 3.788 Å in r²SCAN+rVV10), with close-packed rows along x, and its lowest 32 atoms are held. The clean slab was relaxed in each semilocal method, also from one random shake, which found nothing lower by over 0.02 eV. No other reconstruction was tried, whatever the real face does.", "method": {"r²SCAN+rVV10": "Plane-wave PAW in the DFT code, with a cutoff of 450 eV (the middle of a smooth one), 3 × 3 k-points centred on Γ, Gaussian smearing of 0.15 eV extrapolated to zero, and a dipole correction. Sites and saddles were run without spin, unless a test of each found a lower magnetic state. Each site and saddle is converged to 0.03 eV/Å on DFT's own forces, and each saddle's DFT curvature along its path is negative or nearly zero, unless a doubt says otherwise. Forces had an SCF tolerance of 1e-6 eV an atom, which is looser than the default. Each energy had the default, and the program's search for lower electronic states.", "PBEsol": "Converged in the same way at its own lattice constant (-0.2%), with a cutoff of 420 eV. Its points began at r²SCAN+rVV10's, and it had no search of its own for other sites or paths.", "RPBE": "Converged in the same way at its own lattice constant (+1.7%), with a cutoff of 420 eV. Its points began at r²SCAN+rVV10's, and it had no search of its own for other sites or paths.", "search": "The learned potential PET-MAD-S v1.6.0, corrected to this case's 9 r²SCAN+rVV10 points, proposed the structures. From 5 unlike places it found 1 site and traced 1 path between sites, and 2 exchanges with one surface atom, of which DFT followed the lowest if it came within about 0.6 eV of the hops. Every energy here is DFT's, but which sites a saddle joins, and the stability of each point in other directions, rest on that corrected potential. An exchange that DFT didn't follow can still end far below the adatom's lowest site.", "left_out": "The energies have no zero-point or thermal part, and no spin–orbit coupling. The cell is neutral, and the surface has no defects but those named."}, "known_errors": ["Against 87 measured barriers on flat faces, mostly of metals, r²SCAN+rVV10's median error is 26% (0.08 eV), more often too high than too low, which misses our mark of 20%. Between cases that share an adatom or a substrate and differ by over 0.1 eV, it has the right order in 169 of 186 pairs, with a mean error of 47% of the mean difference. The measurements have errors too, and those of different laboratories sometimes differ severalfold. On the 67 that all three have, the median errors are 25% in r²SCAN+rVV10, 26% in PBEsol and 19% in RPBE.", "Against 26 measured adsorption energies of metal atoms, nearly all on metals, r²SCAN+rVV10's median error is 26% (0.53 eV; always guessing the measured median gives 15%), and it binds too strongly in 21. That misses our mark of 10%.", "A harder search from other starts, begun on another potential, was made for 24 random cases of this sort. It changed none of 31 barriers by over 0.03 eV, and 2 more had a value in only one of the searches. Rearranged structures are only met by chance, and it met one over 0.1 eV below the usual search's lowest in 1 of those cases. In one its lowest site was 1.6 eV (20%) higher.", "In 15 random cases on flat metals, two more layers with a finer k-mesh and more vacuum changed barriers by a mean of 0.01 eV (2% of their mean size) and at most 0.03 eV, and adsorption energies by a mean of 0.04 eV (1% or less of their mean size) and at most 0.14 eV. In 1 case the larger cell gave no barrier. In one more the two cells' lowest sites were unlike structures, 2.8 eV apart.", "In 11 random cases on flat metals, a wider cell changed barriers by a mean of 0.01 eV (3% of their mean size) and at most 0.07 eV, and adsorption energies by a mean of 0.04 eV (1% of their mean size) and at most 0.11 eV. In one more the two cells' lowest sites were unlike structures, 1.1 eV apart."], "meanings": "An adsorption energy is from the clean slab and the free atom, and is negative where the atom binds. A barrier for hopping is the highest saddle on the lowest route that was found from the adatom's lowest site to a copy of it, less that site's energy. A structure counts as rearranged, and not as a site, if an atom of the slab has left its place, or if the adatom lies over 2 Å below where it would touch the slab from above (by covalent radii).", "doubts": ["Some of these results are doubtful; see the notes after them."], "energies_eV": {"barrier for hopping, in the easiest direction": {"r²SCAN+rVV10": 0.551, "PBEsol": 0.552, "RPBE": 0.393}, "adsorption energy": {"r²SCAN+rVV10": -4.296, "PBEsol": -4.235, "RPBE": -3.283}}, "agreement_between_methods": ["The barrier for hopping spans 0.159 eV among these 3 methods, or 32% of their mean size.", "The adsorption energy spans 1.013 eV among these 3 methods, or 26% of their mean size.", "They agree on the sign of each energy that more than one of them gives."], "rates_per_second": {"about": "At 25, 100, 250 and 400 °C, for crossing one copy of that saddle from the site that its barrier counts from, by transition-state theory with no tunnelling or recrossing. Every method takes r²SCAN+rVV10's prefactors, which treat the adatom alone, on a held slab, as a quantum harmonic oscillator. The prefactors haven't been checked against measurements, and an error of 0.1 eV in a barrier changes a rate 49-fold at 25 °C and 5.6-fold at 400 °C.", "hopping, in the easiest direction": {"prefactor": "3.5e12, 3.5e12, 3.5e12, 3.5e12 (from vibrations of 2.7, 2.7 and 3.9 THz at the site, and 2.1 and 3.8 THz across the saddle)", "r²SCAN+rVV10": "1.7e3, 1.3e5, 1.7e7, 2.6e8", "PBEsol": "1.6e3, 1.2e5, 1.7e7, 2.6e8", "RPBE": "8.0e5, 1.7e7, 5.7e8, 4.0e9", "fastest_over_slowest": "4.9e2, 1.4e2, 34, 16"}}, "routes_in_r²SCAN+rVV10": {"barrier for hopping, in the easiest direction": "Routes of this height span the whole plane. On the corrected potential one of them has 1 move, of 2.7 Å, and advances by (2.7, 0.0) Å."}, "sites_and_saddles_in_r²SCAN+rVV10": {"lowest site": {"place": "a fourfold hollow", "nearest_neighbours_A": "4 Rh at 2.70", "height_over_the_clean_slab's_outermost_atom_A": 1.91, "most_displaced_atom_of_the_slab": "Rh, by 0.05 Å", "adatom's_Bader_charge_e": 0.48, "adatom's_Hirshfeld_moment_muB": 0.0, "change_in_the_work_function_eV": -0.31, "atoms_around_the_adatom_A": "In 0.00 0.00 0.00; Rh -1.37 -1.37 -1.88; Rh 1.37 -1.37 -1.88; Rh -1.37 1.37 -1.88; Rh 1.37 1.37 -1.88; Rh 0.00 0.00 -3.69"}, "saddle of the hop": {"energy_over_the_lowest_site_eV": 0.551, "place": "a bridge", "nearest_neighbours_A": "2 Rh at 2.63", "height_over_the_clean_slab's_outermost_atom_A": 2.25, "most_displaced_atom_of_the_slab": "Rh, by 0.03 Å", "adatom's_Bader_charge_e": 0.47, "adatom's_Hirshfeld_moment_muB": 0.0, "change_in_the_work_function_eV": -0.36, "adatom's_rough_share_of_the_motion_along_the_path": 0.99, "atoms_around_the_adatom_A": "In 0.00 0.00 0.00; Rh 0.00 -1.36 -2.25; Rh 0.00 1.37 -2.25; Rh -2.68 -1.34 -2.24; Rh 2.68 -1.34 -2.24; Rh -2.68 1.34 -2.24; Rh 2.68 1.34 -2.24"}}, "clean_surface": {"work_function_eV": {"r²SCAN+rVV10": 5.21, "PBEsol": 5.24, "RPBE": 4.9}, "top_layer's_d_band_centre_from_the_Fermi_level_eV": {"r²SCAN+rVV10": {"Rh": -1.83}}}, "free_atom": {"moment_muB": {"r²SCAN+rVV10": 1.0, "PBEsol": 1.0, "RPBE": 1.0}}, "notes_on_the_results": {"doubts": ["For the lowest site, saddle of the hop and clean slab, the program warned in r²SCAN+rVV10 that it couldn't rule out a lower magnetic state."]}, "run_times": ["r²SCAN+rVV10 relaxation of a bulk metal in the DFT code (1 atoms): 9 s on 8 vCPUs (AMD EPYC).", "r²SCAN+rVV10 relaxation of a clean slab (80 atoms): 1,579 s on 16 vCPUs (AMD EPYC).", "search for sites and paths on the learned potential PET-MAD-S v1.6.0 (81 atoms): 139 s on 8 vCPUs (AMD EPYC).", "r²SCAN+rVV10 single points that steer the search in the DFT code, 2 runs (81 atoms): 9 to 16 s each on one H100.", "search for sites and paths on the learned potential PET-MAD-S v1.6.0, corrected to the DFT points so far, 2 runs (81 atoms): 261 to 301 s each on 8 vCPUs (AMD EPYC, Intel Xeon).", "r²SCAN+rVV10 points that settle a minimum, and its search for lower states, in the DFT code (81 atoms): 133 s on one H100.", "r²SCAN+rVV10 points that settle a saddle, and its search for lower states, in the DFT code (81 atoms): 134 s on one H100.", "r²SCAN+rVV10 single point of a clean slab, with the search for lower states, in the DFT code (80 atoms): 1,683 s on 16 vCPUs (AMD EPYC).", "r²SCAN+rVV10 states of a free atom in the DFT code (1 atoms): 169 s on 8 vCPUs (AMD EPYC).", "r²SCAN+rVV10 single points for the adatom's vibrations in the DFT code, 2 runs (81 atoms): 21 to 25 s each on one H100.", "PBEsol relaxation of a bulk metal in the DFT code (1 atoms): 8 s on 8 vCPUs (AMD EPYC).", "PBEsol relaxation of a clean slab, 2 runs (80 atoms): 23 to 301 s each on 16 vCPUs (AMD EPYC).", "PBEsol single point of a clean slab, with the search for lower states, in the DFT code (80 atoms): 259 s on 16 vCPUs (AMD EPYC).", "PBEsol states of a free atom in the DFT code (1 atoms): 49 s on 8 vCPUs (AMD EPYC).", "PBEsol points that settle a minimum, and its search for lower states, in the DFT code (81 atoms): 26 s on one H100.", "PBEsol points that settle a saddle, and its search for lower states, in the DFT code (81 atoms): 37 s on one H100.", "RPBE relaxation of a bulk metal in the DFT code (1 atoms): 8 s on 8 vCPUs (AMD EPYC).", "RPBE relaxation of a clean slab, 2 runs (80 atoms): 21 to 274 s each on 16 vCPUs (AMD EPYC).", "RPBE single point of a clean slab, with the search for lower states, in the DFT code (80 atoms): 300 s on 16 vCPUs (AMD EPYC).", "RPBE states of a free atom in the DFT code (1 atoms): 86 s on 8 vCPUs (AMD EPYC).", "RPBE points that settle a minimum, and its search for lower states, in the DFT code (81 atoms): 49 s on one H100.", "RPBE points that settle a saddle, and its search for lower states, in the DFT code (81 atoms): 35 s on one H100."]}